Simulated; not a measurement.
{"formula": "Sc2Pt2In", "space_group": "P4/mbm", "property": "relaxed structure and formation energy", "method": {"name": "r²SCAN", "program": "our DFT code", "known_error": "On alloys and other crystals with few anions or none in our tests, it missed measured formation enthalpies by 0.05 eV per atom and volumes by 1.5% on average. Its competing phases and elements may have used any of our builds. Put on one zero, their energies agreed within 0.13 meV per atom in nine of ten, but about one magnetic run in fifty ended in another state."}, "notes": ["A learned potential took the relaxation's first steps, and DFT finished it. No distortion of lower symmetry was looked for, except any that an order of spins or orbitals brings, so the crystal may be unstable against one.", "The values with spin–orbit coupling rest on a further run, with no atom moved. All the others leave it out. In our tests on six compounds, our DFT code and VASP differed by 0.01 eV per atom on average in the coupling's effect on the formation energy.", "The hull is built from a list of measured and predicted phases of these elements, in the same method. Most of those were relaxed by a learned potential and then loosely by DFT, which in a few left the potential's cell as it was.", "In our tests the cohesive energies of 22 transition metals missed by 0.4 eV per atom on average, and a compound carries its elements' errors in proportion.", "The states at the Fermi level are averaged over about 0.1 eV.", "The formation energy is relative to hcp Sc (ferromagnetic in r²SCAN, unlike the real metal; the moments lower that metal by about 40 meV per Sc atom), fcc Pt and tetragonal In.", "Our list of phases has no other structure of this formula, so none was compared."], "values": {"formation_energy_eV_per_atom": -1.143, "energy_above_hull_meV_per_atom": 1, "cohesive_energy_eV_per_atom": 5.51, "band_gap_eV": 0.0, "states_at_fermi_level_per_eV_per_atom": 0.51, "unenhanced_sommerfeld_coefficient_mJ_per_K2_per_mol_of_atoms": 1.19, "density_g_per_cm3": 10.38, "volume_Å3_per_atom": 19.03, "magnetic_order": "none", "formation_energy_with_spin_orbit_eV_per_atom": -1.124, "band_gap_with_spin_orbit_eV": 0.0, "states_at_fermi_level_with_spin_orbit_per_eV_per_atom": 0.54, "dimensions_of_bonding": 3, "is_polar": false, "nearest_neighbours_Å": {"Sc–Pt": 2.73, "Pt–In": 2.95}, "neighbours": {"Sc": "6 Pt (2 at 2.73 and 4 at 2.81 Å), 4 In at 3.28 Å and 3 Sc (2 at 3.34 and 1 at 3.53 Å)", "Pt": "6 Sc (2 at 2.73 and 4 at 2.81 Å), 1 Pt at 2.83 Å and 2 In at 2.95 Å", "In": "4 Pt at 2.95 Å, 8 Sc at 3.28 Å and 2 In at 3.34 Å"}, "lowest_mixture_of_other_formulas": [{"formula": "ScPtIn", "space_group": "P-62m", "share_of_atoms": 0.6, "formation_energy_eV_per_atom": -1.027, "structure_is_from": "the Materials Project"}, {"formula": "ScPt", "space_group": "Cmcm", "share_of_atoms": 0.4, "formation_energy_eV_per_atom": -1.32, "structure_is_from": "OQMD"}], "energy_above_that_mixture_meV_per_atom": 1}, "structure": {"cell": {"a": 7.553, "c": 3.336}, "sites": [["Sc", "4g", 0.165, 0.665, 0], ["Pt", "4h", 0.3673, 0.8673, 0.5], ["In", "2b", 0, 0, 0.5]], "relaxed_in": "r²SCAN", "before_relaxation": {"source": "a calculated one from the Alexandria database", "space_group": "P4/mbm", "cell": {"a": 7.586, "c": 3.364}, "sites": [["Sc", "4g", 0.1647, 0.6647, 0], ["Pt", "4h", 0.3673, 0.8673, 0.5], ["In", "2b", 0, 0, 0.5]]}}, "notes_on_the_results": {"notes": ["The ScPt in the mixture lies 15 meV per atom below a measured form, which is in space group Pm-3m (COD 1523662).", "The relaxed crystal is itself among the listed phases, one built by analogy with a form of Sc₂Ni₂In.", "No lower state came from starting with parallel or opposed spins."]}, "run_times": {"relaxation_and_ground_state": ["The learned potential PET-MAD, first guess at the structure, which DFT may not use (10 atoms): 12 s on 4 vCPUs (AMD EPYC).", "Our DFT code, r²SCAN single point, 8 runs (10 atoms): from 8 s (192 k-points, light settings) to 30 s (192 k-points, spin-polarised, light settings) on 4 vCPUs (AMD EPYC), summing to 2.1 min.", "Our DFT code, r²SCAN single point, 3 runs (20 atoms, 96 k-points, spin-polarised, light settings): 8 to 18 s each on 16 vCPUs (AMD EPYC), summing to 39 s.", "Our DFT code, r²SCAN relaxation (10 atoms, 192 k-points, 7 steps): 23 s on 4 vCPUs (AMD EPYC).", "Our DFT code, r²SCAN single point with band energies (10 atoms, 224 k-points, bands at 138 k-points): 10 s on 16 vCPUs (AMD EPYC).", "Our DFT code, r²SCAN single point with density of states (10 atoms, 108 k-points, 864-point k-mesh for the density of states): 11 s on 4 vCPUs (AMD EPYC).", "Our DFT code, r²SCAN+SOC single point with density of states (10 atoms, 108 k-points, 864-point k-mesh for the density of states): 22 s on 16 vCPUs (AMD EPYC).", "Together these used 30 vCPU-minutes."]}}